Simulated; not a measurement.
{"material": "amorphous Si₃₇Te₃₉Se₂₄", "family": "selector and phase-change alloys", "design": {"base": "Te", "second": "Si", "second_percent": 37, "third": "Se", "third_percent": 24, "fourth": null, "fourth_percent": 0}, "nominal_atomic_percent": {"Se": 24.0, "Si": 37.0, "Te": 39.0}, "method": "One cell of this glass, which learned potentials quenched from the melt and DFT then relaxed. One cell's values scatter about the glass's. The melts were cooled under a load, which was chosen to bring six trial glasses near their measured densities. So fast a quench leaves more disorder than a real glass has, and the composition may really crystallise or unmix. VASP then calculated the cells in r²SCAN+rVV10 at one k-point, without spin. A cell counts as relaxed if no force is over 0.15 eV/Å. A learned potential proposes how the ions follow a strain or a field, and directions in which it slides are pinned. That can leave one cell's modulus a fifth too high. The moduli are Voigt's averages, an upper bound. Neighbours are counted within 0.4 Å of the sum of their covalent radii but not across four-membered rings, and their means are over the atoms. The mean bond length averages each kind of bond's median. The formation energy is from the elements' crystals and molecules, whose runs had their own cutoff and k-meshes, with no correction. The electrons' responses are plain r²SCAN's. The spectrum is of independent electrons on a finer mesh, with the empty bands raised by HSE06's shift. Tauc's line is fitted where α is 100,000 to 400,000 per cm. The index is at 1550 nm, from that spectrum alone. The index leaves out the defects' absorption, below the Tauc gap or under 0.25 eV in r²SCAN. A nearly gapless cell's index can be a fifth from the others'.", "check_against_measurements": {"summary": "Against measurements on chalcogenide films and glasses, this method's mean error, and its root-mean-square error in a change, were: density 3% low and 4% (32 cases, and 1 with no value); Young's modulus 14% low and 20% (32 cases); index 7% high and 11% (18 cases); dielectric constant κ 4% high and 24% (8 cases, and 2 with no value); Tauc gap 22% low and 29% (27 cases). Over amorphous materials of all sorts, they were 1% high and 2% for 50 bond lengths, and 1% high and 13% for 53 coordination numbers. Between like materials the Tauc gap did no better than predicting no change. There were too few cases to judge dielectric constant κ. No formation energy or thermal conductivity was compared.", "properties": {"density": {"bar": "met", "least_change_taken_as_resolved": "10%"}, "Young's modulus": {"bar": "missed, with an error in a change of 20%, against a bar of 13% and 44% for predicting no change", "least_change_taken_as_resolved": "22%"}, "refractive index": {"bar": "missed, with an error in a change of 11%, against a bar of 3.5% and 22% for predicting no change", "least_change_taken_as_resolved": "13%"}, "mean bond length": {"bar": "missed, with an error in a change of 2.7% among films, against a bar of 2% and 22% for predicting no change", "least_change_taken_as_resolved": "4%"}, "mean coordination number": {"bar": "missed, with an error in a change of 13% (15% among films), against a bar of 10% and 69% for predicting no change", "least_change_taken_as_resolved": "17%"}}, "failed": {"Tauc gap, between like materials": "an error in a change of 29%, against a bar of 9% and 24% for predicting no change"}}, "atoms_in_the_cell": {"Se": 24, "Si": 37, "Te": 39}, "density_g_per_cm3": 3.693, "youngs_modulus_gpa": 9.95, "mean_coordination": 2.74, "mean_bond_length_angstrom": 2.433, "formation_energy_ev_per_atom": -0.127, "bulk_modulus_gpa": 7.418, "shear_modulus_gpa": 3.898, "failures": [], "structure_from_the_learned_potential": {"cubic_cell_side_angstrom": 15.231, "positions_angstrom": {"Se": [[9.652, 9.025, 14.754], [8.018, 11.098, 12.465], [13.345, 13.673, 13.042], [11.121, 1.89, 8.056], [0.577, 14.995, 0.03], [1.409, 11.643, 13.308], [12.548, 12.724, 5.916], [10.343, 12.987, 14.684], [7.53, 11.715, 8.998], [4.641, 7.05, 3.89], [8.648, 5.353, 14.049], [10.066, 2.634, 4.505], [0.88, 6.176, 9.05], [1.146, 8.175, 14.757], [8.252, 7.451, 4.076], [1.658, 14.86, 11.861], [14.759, 5.622, 1.971], [14.194, 9.039, 7.162], [3.202, 5.32, 11.958], [2.071, 1.159, 6.463], [11.646, 0.445, 2.244], [8.402, 2.269, 1.088], [3.153, 5.136, 0.6], [4.276, 2.345, 13.576]], "Si": [[8.918, 11.18, 14.563], [6.284, 1.929, 9.406], [5.036, 11.566, 0.313], [5.784, 10.462, 8.162], [2.684, 14.875, 4.851], [11.604, 0.912, 4.491], [4.507, 3.498, 11.635], [12.271, 7.797, 7.227], [9.667, 3.448, 14.819], [10.378, 2.351, 2.265], [8.021, 14.931, 7.128], [10.182, 5.717, 12.373], [3.249, 6.727, 5.694], [2.494, 14.198, 0.954], [12.504, 12.216, 14.696], [1.066, 4.272, 0.971], [14.973, 7.832, 1.302], [2.768, 0.088, 8.409], [4.447, 13.729, 7.886], [0.361, 13.678, 13.377], [12.982, 13.731, 7.942], [13.194, 7.514, 11.176], [0.076, 11.069, 1.646], [2.772, 4.071, 13.83], [6.327, 6.76, 7.357], [0.683, 7.508, 7.211], [0.842, 14.829, 9.705], [1.92, 12.36, 2.277], [8.166, 8.873, 13.005], [10.23, 15.025, 7.847], [6.319, 7.859, 5.263], [9.595, 7.218, 5.921], [6.677, 13.793, 8.627], [13.16, 0.881, 7.69], [0.146, 10.25, 14.66], [10.871, 14.286, 5.719], [13.125, 10.033, 14.091]], "Te": [[10.352, 3.648, 10.887], [4.427, 5.144, 7.261], [6.963, 1.991, 6.992], [9.111, 7.559, 11.046], [0.45, 7.893, 10.877], [6.811, 3.981, 10.798], [8.516, 13.746, 4.943], [12.58, 8.479, 0.781], [12.227, 6.23, 9.216], [0.824, 13.317, 4.356], [14.64, 1.669, 9.572], [13.222, 12.477, 1.87], [3.943, 10.902, 2.489], [0.98, 2.498, 2.824], [5.998, 7.939, 13.978], [0.344, 9.181, 3.321], [2.66, 8.964, 6.676], [11.83, 6.231, 5.282], [10.069, 1.823, 12.949], [4.833, 13.756, 5.365], [11.095, 13.441, 9.591], [0.929, 5.742, 5.41], [7.354, 11.55, 1.273], [4.505, 13.939, 14.741], [6.188, 10.333, 5.662], [11.609, 4.161, 1.029], [3.631, 11.616, 8.924], [13.873, 1.577, 5.38], [12.609, 5.981, 13.098], [12.402, 9.874, 11.672], [10.302, 9.373, 7.049], [6.963, 15.151, 10.739], [4.453, 10.13, 13.517], [8.532, 5.566, 7.514], [15.131, 12.689, 8.789], [5.851, 8.275, 9.344], [3.722, 2.303, 9.416], [0.366, 3.461, 13.945], [3.277, 0.926, 2.577]]}}, "structure_relaxed_by_dft": {"cubic_cell_side_angstrom": 15.265, "positions_angstrom": {"Se": [[9.673, 9.126, 14.661], [8.065, 11.174, 12.334], [13.538, 13.817, 12.912], [11.092, 1.8, 8.314], [0.772, 15.158, 15.155], [1.46, 11.641, 13.186], [12.509, 12.805, 5.898], [10.478, 13.062, 14.561], [7.509, 11.72, 8.847], [4.702, 6.786, 4.017], [8.712, 5.428, 14.128], [10.135, 2.73, 4.555], [0.887, 6.08, 9.218], [1.199, 8.238, 14.837], [8.259, 7.515, 4.151], [1.891, 14.702, 11.682], [14.725, 5.908, 2.254], [14.345, 8.906, 7.066], [3.055, 5.302, 12.24], [2.259, 1.203, 6.329], [11.769, 0.521, 2.388], [8.603, 2.274, 1.051], [2.804, 5.027, 0.833], [3.827, 2.243, 13.79]], "Si": [[9.013, 11.299, 14.41], [6.17, 1.889, 9.603], [5.118, 11.652, 0.143], [5.718, 10.451, 8.151], [2.905, 14.958, 4.682], [11.686, 1.01, 4.628], [4.244, 3.414, 11.918], [12.362, 7.807, 7.212], [9.834, 3.556, 14.868], [10.511, 2.423, 2.325], [7.968, 14.983, 7.259], [10.129, 5.823, 12.361], [3.311, 6.514, 5.833], [2.687, 14.362, 0.903], [12.673, 12.346, 14.527], [0.652, 4.208, 1.258], [14.972, 7.954, 1.303], [2.749, 0.098, 8.297], [4.397, 13.698, 7.957], [0.529, 13.753, 13.329], [12.958, 13.711, 7.979], [13.224, 7.547, 11.157], [0.162, 11.251, 1.493], [2.417, 4.075, 14.088], [6.397, 6.733, 7.483], [0.717, 7.289, 7.293], [0.87, 14.782, 9.629], [2.036, 12.485, 2.126], [8.199, 8.95, 12.905], [10.193, 15.001, 7.954], [6.311, 7.772, 5.344], [9.638, 7.254, 5.959], [6.608, 13.808, 8.714], [13.138, 0.825, 7.842], [0.229, 10.312, 14.597], [10.873, 14.412, 5.79], [13.247, 10.135, 13.993]], "Te": [[9.979, 3.79, 10.84], [4.538, 5.076, 7.517], [6.921, 2.029, 7.202], [9.126, 7.63, 10.953], [0.454, 7.882, 10.951], [6.618, 3.861, 11.146], [8.508, 13.935, 5.011], [12.618, 8.606, 0.61], [12.307, 6.251, 9.194], [1.018, 13.381, 4.262], [14.603, 1.498, 9.769], [13.38, 12.707, 1.644], [4.043, 10.978, 2.323], [0.353, 2.351, 2.747], [6.038, 7.955, 13.801], [0.28, 9.445, 3.247], [2.659, 8.775, 6.733], [11.844, 6.282, 5.253], [10.487, 2.064, 12.912], [4.909, 13.694, 5.495], [11.034, 13.297, 9.586], [1.06, 5.388, 5.619], [7.464, 11.869, 1.046], [4.462, 13.901, 14.45], [5.935, 10.244, 5.632], [11.751, 4.236, 1.079], [3.582, 11.558, 8.981], [13.931, 1.677, 5.598], [12.582, 5.915, 12.989], [12.411, 9.903, 11.617], [10.406, 9.4, 7.086], [6.946, 15.12, 10.851], [4.524, 10.174, 13.42], [8.602, 5.549, 7.523], [15.138, 12.662, 8.701], [5.881, 8.306, 9.411], [3.618, 2.209, 9.58], [15.251, 3.651, 14.114], [3.896, 0.614, 2.54]]}}, "run_times": ["melt and quench on a learned NEP in LAMMPS, and an anneal on PET-MAD-S 1.6, 6 runs (100 atoms): 1,126 to 1,448 s each on 4 vCPUs (AMD EPYC).", "r²SCAN+rVV10 relaxation in VASP, 6 runs (100 atoms): 1,002 to 1,678 s each on 16 vCPUs (AMD EPYC).", "r²SCAN response to a field in VASP, 3 runs (100 atoms): 1,133 to 5,865 s each on 16 vCPUs (AMD EPYC, Intel Xeon).", "r²SCAN+rVV10 force constants in VASP, 3 runs (100 atoms): 659 to 737 s each on 16 vCPUs (AMD EPYC, Intel Xeon).", "r²SCAN+rVV10 elastic constants in VASP, 6 runs (100 atoms): 641 to 1,568 s each on 16 vCPUs (AMD EPYC, Intel Xeon).", "HSE06 levels in VASP, 4 runs (100 atoms): 188 to 323 s each on 16 vCPUs (AMD EPYC).", "r²SCAN optical spectrum in VASP, 4 runs (100 atoms): 420 to 650 s each on 16 vCPUs (AMD EPYC, Intel Xeon).", "r²SCAN response to a field in VASP, with no result: 107 s on 16 vCPUs (AMD EPYC)."]}